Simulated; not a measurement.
{"formula": "Mn2Fe4GeSi", "space_group": "R-3m", "property": "magnetocrystalline anisotropy and orbital moments", "method": {"name": "r²SCAN with spin–orbit coupling, in the projected form, by second variation, summed by tetrahedra, without the spins' canting", "program": "dft", "known_error": "On 20 ferromagnetic metals in our tests, given their measured structures and orders, it had the measured easy direction for 16 and the anisotropy constant within a factor of two for 10, but another order can reverse its sign. r²SCAN has no unique form for spins that can tilt. On 60 random magnets with small cells, in the DFT code but with smearing, older PAW data and coarser k-meshes, the spin–orbit part in its multicollinear form, which we trust less, differed from the projected form's by a median of 21%, and had the other sign for 6."}, "notes": ["The anisotropy is for 0 K, and includes the dipolar energy. We haven't tested the orbital moments against measurements.", "The remaining notes are on the crystal's structure and ground state.", "r²SCAN puts the magnetic metals Cr, Fe and Co too low in energy beside many of their compounds, so one that has been made can seem unstable, most of all where that element is among its competing phases.", "A non-collinear magnetic order, of which none was calculated, may be lower.", "r²SCAN can give a metal moments that are too large, or that the real one lacks, and can choose the wrong order."], "caution": "The crystal's structure or ground state is in some doubt; see the notes after the results.", "structure": {"cell": {"a": 4.038, "c": 19.811}, "sites": [["Mn", "6c", 0, 0, 0.2471], ["Fe", "6c", 0, 0, 0.1254], ["Fe", "6c", 0, 0, 0.3763], ["Ge", "3a", 0, 0, 0], ["Si", "3b", 0, 0, 0.5]], "relaxed_in": "r²SCAN", "starting_structure": "a calculated one from the Materials Project"}, "values": {"anisotropy_constant_MJ_per_m3": 0.34, "anisotropy_energy_meV_per_magnetic_atom": 0.033, "easy_axis": "a", "hard_axis": "[0.50 1 −0.31]", "direction_is_clear_of_the_k_point_error": true, "orbital_moments_μB": {"spins along a": {"Mn": 0.013, "Fe1": 0.036, "Fe2": 0.049}, "spins along [0.50 1 0.10]": {"Mn": 0.011, "Fe1": 0.037, "Fe2": 0.049}}}, "ground_state": {"method": "r²SCAN", "program": "dft", "energy_above_hull_meV_per_atom": 110, "magnetic_order": "antiferromagnetic"}, "notes_on_the_results": {"notes": ["In the calculated order, spins are parallel out to 2.41 Å, and opposed in 1/3 of the Fe1–Mn pairs at 2.46 Å and in 2/3 of the Fe2–Mn pairs at 2.48 Å. An element's sites are numbered as they come in the structure. The real crystal's pattern can be another.", "Spin–orbit coupling is added to the collinear state by second variation. In r²SCAN the spin moments within atomic spheres are Mn ±2.83, Fe1 ±1.88, Fe2 ±2.21 μB. The magnetic atoms are taken to be those of Mn, Fe1 and Fe2.", "The easiest direction is a. Spins along [0.50 1 0.10] cost 0.0331 meV per magnetic atom more, and along [0.50 1 −0.31], the hardest, 0.0719. The barrier between the first two is K = 0.342 MJ/m³, to within about 0.011 from the k-points and how they are summed. The order has less symmetry than the crystal, and this is for the domain whose spins are reversed by the shortest step along [110] and kept by that along a.", "In meV per magnetic atom, the energy along [0.50 1 0.10] less that along a is made of +0.0171 from spin–orbit coupling in second variation with smearing, −0.0001 from removing the smearing and +0.0161 from the dipolar fields between the atoms (without a sample's shape). Half the change in each element's spin–orbit energy is Mn −0.0004, Fe +0.0141, Ge +0.0029, Si −0.0004. That splits what two elements cause together equally between them, and would add up to the first part if second order were exact.", "Orbital moments are means over a site's atoms, projected on orthogonalised (Löwdin) atomic orbitals, in second variation, and positive where parallel to the atom's spin.", "The dipolar part is summed over the spin density of the run without spin–orbit coupling. It leaves out each atom's field on itself, taking an atom to be all the points that lie nearest to it. With touching spheres as the atoms, it would be +0.0162 meV per magnetic atom, in place of +0.0161.", "In its projected form, r²SCAN sees the spin density only along the direction that is being tested, so a tilt of the spins away from that direction has no exchange field. Symmetry lets the spins cant when they lie along some of these directions. The projected form leaves out the energy of that canting, which can exceed the whole anisotropy, and reverse its sign.", "The finest k-mesh has 2,016 points. The directions' energies are summed on it by tetrahedra, which have no smearing but converge more slowly with the k-mesh. The density, the spin and orbital moments and the elements' shares have a Gaussian smearing of 0.1 eV. The PAW data and the cutoff, of 561 eV, are the defaults of the DFT code.", "The remaining notes are on the crystal's structure and ground state.", "In its magnetic order, a distortion strains the crystal by up to 1.2% and shifts atoms by up to 0.06 Å, which is averaged out in the structure that is given."]}, "run_times": {"this_property": ["r²SCAN single point (16 atoms, 252 k-points, spin-polarised): 63 s on 8 vCPUs (Intel Xeon).", "NumPy and SciPy, dipolar sum over the spin density: 7 s on 8 vCPUs (Intel Xeon).", "r²SCAN single point with force-theorem magnetic anisotropy, continued from the converged state (16 atoms, 252 k-points, 2,016-point k-mesh for the non-self-consistent bands, spin-polarised): 20 min on 8 vCPUs (Intel Xeon).", "Together these used 2.8 vCPU-hours."]}}